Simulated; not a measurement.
{"formula": "SnN2S2", "space_group": "C2/m", "property": "Mössbauer parameters", "of": {"nucleus": "119Sn"}, "method": {"name": "r²SCAN+rVV10", "program": "dft", "known_error": "In our tests its isomer shifts missed 27 measured ones by 0.12 mm/s on average, and its splittings were typically a quarter off, and too large for tin(II)."}, "notes": ["The parameters are for atoms at rest. Velocities are for the γ ray of 23.87 keV. The splitting has the sign of eQVzz, for the excited level's tabulated quadrupole moment Q of −132 mb (Stone, IAEA, INDC(NDS)-0833, 2021).", "The isomer shift is against CaSnO₃ or SnO₂, from the density at the nucleus by a straight line that is fitted to the measured shifts of 27 sites. How well it ranks similar crystals hasn't been tested.", "Spin–orbit coupling is left out, which can move the gradients at and beside Sn. In our tests it moved some heavy elements' by next to nothing, and Bi's in Bi₂Se₃ by over half.", "The remaining notes are on the crystal's structure and ground state.", "The gap in r²SCAN+rVV10 is typically 20 to 30% too narrow, by our tests."], "structure": {"cell": {"a": 6.34, "b": 3.655, "c": 9.993, "beta": 107.83}, "sites": [["Sn", "2a", 0, 0, 0], ["N", "4i", 0.0787, 0, 0.5425], ["S", "4i", 0.4075, 0, 0.1539]], "relaxed_in": "r²SCAN+rVV10", "starting_structure": "a calculated one from the Alexandria database"}, "values": {"sites": {"Sn": {"isomer_shift_mm_per_s": 1.07, "quadrupole_splitting_mm_per_s": -0.07, "Vzz_1e21_V_per_m2": 0.85, "asymmetry": 0.05, "Vzz_axis": "at 55° to its shortest bond (to S)"}}}, "ground_state": {"method": "r²SCAN+rVV10", "program": "dft", "energy_above_hull_meV_per_atom": 11, "magnetic_order": "none"}, "notes_on_the_results": {"notes": ["By Löwdin's projections, Sn's valence shell holds 1.16 s and 1.99 p electrons, of which the p orbital along the axis of Vzz holds 0.66 electrons, and the two across it 0.67 each on average. These counts move charge from anions to cations, so they compare only between sites with like neighbours, and to about 0.03 electron. In our tests an imbalance of under 0.2 electron followed the gradient poorly. In a few test crystals an s electron was worth about +3.6 mm/s of shift, and a p electron −0.4.", "The remaining notes are on the crystal's structure and ground state.", "The crystal's relaxation began in space group P-1 with 5 atoms in the primitive cell, and ended within 0.03 Å of the higher symmetry of space group C2/m."]}, "run_times": {"this_property": ["r²SCAN+rVV10 single point with electric field gradients (5 atoms, 360 k-points): 11 s on 4 vCPUs (AMD EPYC).", "r²SCAN+rVV10 single point (5 atoms, 360 k-points): 14 s on 4 vCPUs (AMD EPYC).", "Together these used 1.7 vCPU-minutes."]}}